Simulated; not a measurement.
{"material": "amorphous Ge₃₅Se₃₈Te₂₇", "nominal_atomic_percent": {"Ge": 35.0, "Se": 38.0, "Te": 27.0}, "how_its_cells_were_made": "A learned potential (a NEP) cooled 6 melts of about 100 atoms (starting temperature 1200 K) at 0.7 K/ps, under 0.3 GPa, and another, PET-MAD, annealed them. VASP, in r²SCAN+rVV10 without spin, then relaxed each glass's atoms and volume at 0 K. The melts were cooled under a load, which was chosen to bring six trial glasses near their measured densities. So fast a quench leaves more disorder than a real glass has, and the composition may really crystallise or unmix.", "cell": "Number 1 of 6. One cell's values scatter about the glass's.", "atoms_in_the_cell": {"Ge": 35, "Se": 38, "Te": 27}, "structure": {"method": "A learned potential's quench, last relaxed in r²SCAN+rVV10 by our DFT code.", "cubic_cell_side_angstrom": 14.777, "positions_angstrom": {"Ge": [[10.24, 8.46, 4.19], [0.24, 6.64, 4.45], [5.94, 1.2, 3.52], [14.56, 12.58, 7.71], [13.79, 3.61, 11.88], [1.23, 9.77, 6.14], [8.96, 5.83, 6.35], [12.61, 2.75, 9.84], [3.47, 7.26, 3.92], [10.99, 13.44, 8.07], [4.31, 4.13, 9.05], [5.11, 11.5, 1.66], [8.69, 3.25, 3.8], [12.67, 12.42, 13.92], [13.65, 1.12, 8.27], [8.22, 1.81, 0.06], [10.96, 9.13, 0.06], [0.69, 7.06, 0.64], [5.66, 1.13, 10.27], [0.86, 3.46, 2.52], [4.26, 9.21, 11.12], [11.9, 11.33, 10.85], [14.51, 6.52, 8.83], [10.3, 4.85, 9.64], [5.3, 2.5, 12.33], [12.47, 7.19, 11.57], [6.83, 4.82, 3.47], [8.44, 7.52, 1.6], [7.44, 12.91, 9.05], [0.2, 2.98, 14.72], [8.45, 13.5, 1.13], [10.95, 11.09, 2.08], [1.0, 9.3, 11.79], [2.51, 6.81, 7.47], [3.79, 8.32, 14.72]], "Se": [[14.52, 5.87, 11.41], [3.43, 8.8, 6.02], [9.1, 14.61, 13.81], [6.58, 0.39, 1.25], [7.32, 3.38, 13.34], [12.89, 8.2, 13.61], [2.83, 11.07, 11.44], [2.09, 5.4, 5.28], [8.85, 13.03, 7.1], [10.18, 3.97, 5.49], [12.4, 11.62, 7.4], [10.51, 5.87, 11.78], [4.79, 5.93, 7.66], [5.89, 2.54, 8.38], [1.21, 10.74, 8.3], [14.24, 8.09, 6.19], [4.4, 14.35, 4.23], [10.89, 13.65, 10.39], [8.31, 5.63, 8.64], [11.99, 9.99, 4.03], [6.99, 6.43, 5.18], [10.33, 7.75, 6.46], [1.6, 9.22, 14.38], [5.49, 8.79, 13.14], [7.84, 1.3, 4.87], [10.26, 2.51, 10.09], [7.71, 0.01, 10.5], [14.05, 11.97, 12.06], [4.75, 9.13, 2.0], [8.89, 7.94, 14.13], [14.63, 14.13, 9.5], [1.3, 8.22, 2.97], [11.84, 0.55, 6.85], [2.65, 7.57, 10.67], [12.78, 3.8, 14.02], [1.05, 2.57, 12.47], [6.71, 5.92, 1.39], [10.37, 6.63, 2.65]], "Te": [[3.5, 13.53, 13.24], [1.73, 3.51, 9.12], [7.89, 10.8, 10.54], [10.0, 2.94, 1.59], [8.05, 9.52, 3.26], [3.16, 5.86, 0.41], [6.16, 9.08, 9.33], [3.71, 14.26, 9.87], [13.56, 11.43, 1.31], [3.77, 1.47, 14.13], [4.31, 4.79, 11.57], [12.44, 4.74, 8.09], [13.91, 1.42, 2.92], [5.9, 12.31, 4.05], [4.64, 3.4, 3.3], [12.18, 0.21, 14.15], [0.53, 2.53, 6.81], [0.83, 11.43, 4.18], [10.38, 11.34, 13.25], [7.15, 11.52, 0.03], [0.98, 13.71, 5.71], [13.52, 4.93, 3.27], [14.73, 0.32, 0.51], [2.87, 12.62, 0.98], [5.1, 12.97, 7.91], [10.12, 13.57, 3.02], [12.79, 8.55, 9.43]]}}, "density": {"method": "The volume that VASP's r²SCAN+rVV10 gave after the learned potential's quench.", "known_error": "It was about 4% under the measured density in 32 chalcogenide glasses and films.", "g_per_cm3": 4.63}, "thermal_conductivity": {"method": "Calculated by the harmonic theory of Allen and Feldman, in r²SCAN+rVV10 without spin, by our plane-wave PAW DFT code. That relaxed the cell's atoms again at its volume, to 0.003 eV/Å, and found its force constants by perturbation theory, at 300 eV and Γ. They were interpolated to 4×4×4 wavevectors, with the long-ranged forces of the Born charges. A mode's diffusivity sums its couplings to the others by the heat flux, and we gave that sum's delta function a Gaussian's standard deviation of 0.37 meV, which is four spacings of the lower half of the modes. The modes have Bose–Einstein statistics, and the structure is frozen at every temperature. Anharmonicity, the long free paths of sound waves, any electrons' heat and a film's interfaces are left out.", "known_error": "It usually reads low, and it failed its check on changes. For about 35 chalcogenide glasses and films at room temperature, it gave a median of about 0.75 of the measured value, and 0.6 to 1.15 for eight in ten. Most bulk selenides read about 0.7, as did Ge₂Sb₂Te₅, the best-measured film, while one laboratory's films and two Te-rich glasses mostly read high. It followed the changes among bulk Ge–Ga–Se glasses, but among like tellurides it did worse than assuming none. Other temperatures are unchecked, and many such glasses soften or crystallise below 600 K.", "at_300_k_w_per_m_k": 0.124, "along_x_y_and_z_at_300_k_w_per_m_k": [0.101, 0.152, 0.119], "by_temperature_w_per_m_k": {"100 K": 0.114, "150 K": 0.119, "200 K": 0.122, "250 K": 0.123, "300 K": 0.124, "400 K": 0.125, "500 K": 0.125, "600 K": 0.125}}, "dielectric_response": {"method": "Perturbation theory in r²SCAN+rVV10 by our DFT code, on one shifted k-point, with the ions' part from the harmonic modes at Γ. One soft mode can dominate that part in a cell.", "known_error": "These weren't checked against measurements, and defect levels in a quenched cell's gap can inflate them. In 99 chalcogenide cells the electronic constant was a median 6% above that of a method in VASP, and the static one 9%. In this cell, the program warned that the k-points may be too few for this response.", "electronic_dielectric_constant": 8.55, "static_dielectric_constant": 12.9, "mean_born_charges_e": {"Ge": 2.18, "Se": -1.58, "Te": -0.6}}, "run_times": ["r²SCAN+rVV10 relaxation, perturbation theory with a field and Allen–Feldman sums in our DFT code (100 atoms): 778 s on 16 vCPUs (AMD EPYC)."]}